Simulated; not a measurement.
{"formula": "AmTa3O9", "space_group": "P2_1/m", "property": "relaxed structure and formation energy", "method": {"name": "r²SCAN", "program": "dft", "known_error": "On compounds of Pa to Cm in our tests, with or without rVV10, it missed over 50 measured formation enthalpies by 0.07 to 0.08 eV per atom and 147 volumes by 2.2% on average."}, "notes": ["DFT took every step of the relaxation. No distortion of lower symmetry was looked for, except any that an order of spins or orbitals brings, so the crystal may be unstable against one.", "The values with spin–orbit coupling rest on a further run, with no atom moved and the spins started along c. All the others leave it out. With Pa to Cm we haven't tested the coupling's effect on the formation energy against measurement, and it can differ much between functionals and between programs.", "The hull is built from a list of measured and predicted phases of these elements, in the same method. Most of those were relaxed by a learned potential and then loosely by DFT, which in a few left the potential's cell as it was.", "In our tests the cohesive energies of 22 transition metals missed by 0.4 eV per atom on average, and a compound carries its elements' errors in proportion.", "In our tests the cohesive energies of Th to Cm missed by up to 1 eV per atom.", "The density takes Am's mass number as 243.", "A label such as Ta1 counts that element's sites, in the structure's order.", "The formation energy is relative to distorted double hcp Am (antiferromagnetic in r²SCAN, unlike the real metal), bcc Ta and O₂ molecules.", "Nearly all the compounds of Am from which the hull is built are copies of like elements' compounds, so a missing competing phase is likelier than usual.", "A partly filled 5f shell has several states in r²SCAN, and a calculation can end in one that is up to 0.1 eV per atom above the lowest, with another gap and another ranking of the magnetic orders. In our tests against measurement, r²SCAN bound trivalent americium too weakly, by about 0.8 eV for each Am atom, and tetravalent by 0.4. So it can make americium divalent where it really isn't.", "The moments on americium are the spins alone, without the orbital moment. In trivalent americium, the usual kind, the orbital moment cancels the spin, so americium may really have no moment.", "Americium has no stable isotope, so this crystal is radioactive.", "With spin–orbit coupling a gap in r²SCAN is usually too narrow, so it needn't be nearer the real one than the gap without.", "r²SCAN can choose the wrong magnetic order, or give one to a crystal that really has none."], "values": {"formation_energy_eV_per_atom": -3.187, "energy_above_hull_meV_per_atom": 6, "cohesive_energy_eV_per_atom": 7.17, "band_gap_eV": 0.82, "gap_is_direct": false, "least_direct_gap_eV": 0.84, "density_g_per_cm3": 9.24, "volume_Å3_per_atom": 12.85, "magnetic_order": "antiferromagnetic", "kind_of_order_is_decided_in_this_method": true, "net_moment_μB_per_formula_unit": 0.0, "formation_energy_with_spin_orbit_eV_per_atom": -3.197, "band_gap_with_spin_orbit_eV": 0.62, "dimensions_of_bonding": 3, "is_polar": false, "nearest_neighbours_Å": {"Ta–O": 1.84, "Am–O": 2.42}, "neighbours": {"Am": "8 O at 2.42 to 2.57 Å [1 more O at 3.33 Å]", "Ta1 and Ta2": "6 O at 1.84 to 2.20 Å [TaO₆ octahedron, uneven bonds, angles 77 to 105°]", "O1 and O6": "2 Ta at 1.84 to 1.99 Å (149 to 151° apart)", "O2, O3 and O4": "2 Ta at 1.95 to 2.01 Å (132 to 152° apart) and 1 Am at 2.45 to 2.57 Å", "O5": "2 Ta at 2.03 and 2.20 Å and 2 Am at 2.42 and 2.48 Å"}, "shortest_distances_of_other_pairs_Å": {"Ta–Ta": 3.32, "Am–Ta": 3.51, "Am–Am": 3.91}, "lowest_mixture_of_other_formulas": [{"formula": "AmTa7O19", "space_group": "P-6c2", "share_of_atoms": 0.692, "formation_energy_eV_per_atom": -3.154, "structure_is_by_analogy": true}, {"formula": "AmTaO4", "space_group": "P2_1/c", "share_of_atoms": 0.308, "formation_energy_eV_per_atom": -3.281, "structure_is_by_analogy": true}], "energy_above_that_mixture_meV_per_atom": 6}, "structure": {"cell": {"a": 5.386, "b": 7.538, "c": 8.237, "beta": 92.32}, "sites": [["Am", "2e", 0.0335, 0.25, 0.4421], ["Ta", "2a", 0, 0, 0], ["Ta", "4f", 0.4738, 0.0058, 0.7002], ["O", "2e", 0.0872, 0.25, 0.983], ["O", "2e", 0.356, 0.25, 0.6602], ["O", "2e", 0.4398, 0.25, 0.312], ["O", "4f", 0.1549, 0.5562, 0.7874], ["O", "4f", 0.2638, 0.5348, 0.468], ["O", "4f", 0.3184, 0.5498, 0.1215]], "relaxed_in": "r²SCAN", "before_relaxation": {"source": "a guess, made by putting other elements into another crystal's structure, with its cell estimated from like compounds, by learned potentials and a fit to DFT's volumes", "space_group": "P2_1/m", "cell": {"a": 5.412, "b": 7.576, "c": 8.264, "beta": 92.43}, "sites": [["Am", "2e", 0.0341, 0.25, 0.4334], ["Ta", "2a", 0, 0, 0], ["Ta", "4f", 0.4738, 0.0067, 0.698], ["O", "2e", 0.0834, 0.25, 0.9839], ["O", "2e", 0.3553, 0.25, 0.6603], ["O", "2e", 0.4386, 0.25, 0.3136], ["O", "4f", 0.1563, 0.5564, 0.7877], ["O", "4f", 0.2644, 0.5378, 0.4681], ["O", "4f", 0.3168, 0.5471, 0.123]]}}, "notes_on_the_results": {"notes": ["Through its 8 O, Am shares edges with 2 Am and 6 Ta, and corners with 4 Ta. Through its 6 O, Ta1 shares corners with 2 Am and 6 Ta (Ta–O–Ta 132 to 151°). Through its 6 O, Ta2 shares edges with 3 Am and 1 Ta, and corners with 1 Am and 4 Ta (Ta–O–Ta 132 to 152°).", "Another structure of this formula, one built by analogy with a form of CeTa₃O₉, in space group C2/m, lies 10 meV per atom above the crystal.", "The relaxed crystal is itself among the listed phases, one built by analogy with a form of NdTa₃O₉.", "The band gap is indirect, from the zone-boundary point k = (0, 0.5, 0) to the zone-boundary point k = (0.5, 0, 0). The least direct gap lies at the zone-boundary point k = (0.5, 0, 0). r²SCAN puts the filled 5f levels of americium too high and the empty ones too low, so the real gap may be much wider than r²SCAN's, as it was by 1.5 to 2 eV in our tests of three dioxides. Here k is in the reciprocal axes of the conventional cell.", "Spin–orbit coupling changes the gap by at most a third, and on average narrows the direct gaps by under a third of the least one, so the bands are taken not to be inverted by it."]}, "run_times": {"relaxation_and_ground_state": ["r²SCAN single point (26 atoms, 24 k-points, spin-polarised): 83 s on 4 vCPUs (Intel Xeon).", "r²SCAN single point, 17 runs (spin-polarised): from 22 s (26 atoms, 72 k-points, light settings) to 2.5 min (52 atoms, 36 k-points, light settings) on 16 vCPUs (Intel Xeon), summing to 19 min.", "r²SCAN relaxation (26 atoms, 60 k-points, spin-polarised, 8 steps): 5.9 min on 16 vCPUs (Intel Xeon).", "r²SCAN single point with band energies, 3 runs (26 atoms, spin-polarised): from 84 s (40 k-points, bands at 14 k-points) to 4.0 min (112 k-points, bands at 145 k-points) on 16 vCPUs (Intel Xeon), summing to 8.5 min.", "r²SCAN+SOC single point with band energies, 2 runs (26 atoms, 40 k-points): 6.4 min (bands at 14 k-points) and 57 min (with a search for the band edges over many further k-points) on 16 vCPUs (Intel Xeon).", "Together these used 26 vCPU-hours."]}}